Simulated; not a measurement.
{"formula": "HfGeS4", "space_group": "Cmc2_1", "property": "phonon spectrum", "method": {"name": "harmonic phonons by finite displacements in r²SCAN+rVV10", "program": "The DFT code for the forces and phonopy 4.13 for the dynamical matrices, with our own scripts for the force constants, their interpolation and the sums", "known_error": "In our tests of r²SCAN on insulators without moments, the highest optical frequency at Γ, without any longitudinal shift, was typically 1.3% from the measured one (91 crystals) and the entropy at 298 K 1.2% (62), with nine in ten within about 6 and 4%, but one soft polar mode was 30% too low. Those tests had phonopy's usual interpolation, and not this one, which hasn't been tested against measurement. It's least sure for the softest sound waves, which it can make too stiff or too soft, and so for the displacements, above all in layers, chains or molecules."}, "notes": ["The force constants are from frozen waves at 6 distinct wavevectors, on a superlattice that is at least 7 Å across.", "The LO–TO splitting is from Born charges and ε∞ found by perturbation theory with r²SCAN.", "The optical frequencies at Γ are without the shift of the longitudinal modes.", "The sums over the modes are given whether or not the crystal survives to each temperature, and leave out anharmonicity and thermal expansion.", "An instability between the calculated wavevectors could be missed, as could a weak one to a uniform strain.", "The Debye temperature is that of a Debye spectrum with the same mean frequency, and can lie far from the usual one, which rests on the sound waves.", "Wavevectors q are in the reciprocal axes of the conventional cell. After ≡ comes the shortest equivalent one.", "The values leave out spin–orbit coupling."], "caution": "Some of these results are doubtful; see the notes after them.", "values": {"has_imaginary_modes": false, "highest_frequency_cm-1": 521, "optical_frequencies_at_gamma_cm-1": [49, 63, 85, 86, 98, 115, 116, 143, 146, 156, 160, 168, 174, 211, 214, 223, 223, 237, 251, 260, 263, 272, 282, 292, 293, 293, 297, 328, 345, 366, 370, 520, 520], "highest_longitudinal_frequency_at_gamma_cm-1": 521, "frequencies_at_zone_boundary_cm-1": {"q = (0, 0, 1/2)": [28, 28, 41, 41, 65, 65, 101, 101, 108, 108, 146, 146, 158, 158, 172, 172, 213, 213, 223, 223, 247, 247, 262, 262, 278, 278, 293, 293, 299, 299, 344, 344, 370, 370, 521, 521], "q = (1, 0, 0) ≡ (0, 1, 0)": [30, 30, 42, 60, 62, 76, 79, 100, 112, 113, 143, 145, 156, 160, 172, 177, 211, 215, 222, 223, 240, 245, 260, 264, 270, 285, 291, 293, 294, 298, 329, 345, 367, 373, 519, 521], "q = (1, 0, 1/2) ≡ (0, 1, 1/2)": [34, 34, 46, 46, 71, 71, 98, 98, 107, 107, 142, 142, 158, 158, 175, 175, 213, 213, 223, 223, 242, 242, 262, 262, 279, 279, 294, 294, 296, 296, 341, 341, 371, 371, 520, 520], "q = (1/2, 1/2, 1/2)": [83, 83, 106, 106, 114, 114, 120, 120, 143, 143, 170, 170, 191, 191, 226, 226, 232, 232, 250, 250, 258, 258, 264, 264, 276, 276, 301, 301, 313, 313, 320, 320, 352, 352, 512, 512], "q = (1/2, 1/2, 0)": [86, 87, 104, 106, 108, 109, 121, 123, 143, 144, 170, 170, 190, 192, 225, 227, 231, 234, 249, 250, 257, 258, 264, 265, 276, 276, 301, 302, 313, 313, 320, 320, 352, 352, 511, 512]}, "dispersion_cm-1": {"(ζ, 0, 0)": {"ζ = 0": [0, 0, 0, 49, 63, 85, 86, 98, 115, 116, 143, 146, 158, 160, 168, 174, 211, 223, 223, 237, 249, 251, 260, 263, 272, 282, 292, 293, 297, 328, 329, 345, 366, 370, 520, 520], "ζ = 1/2*": [86, 87, 104, 107, 108, 109, 122, 123, 142, 145, 169, 171, 190, 192, 225, 228, 231, 234, 249, 250, 257, 258, 264, 265, 276, 276, 301, 302, 313, 313, 320, 320, 352, 352, 511, 512], "ζ = 1": [30, 30, 42, 60, 62, 76, 79, 100, 112, 113, 143, 145, 156, 160, 172, 177, 211, 215, 222, 223, 240, 245, 260, 264, 270, 285, 291, 293, 294, 298, 329, 345, 367, 373, 519, 521]}, "(0, ζ, 0)": {"ζ = 0": [0, 0, 0, 49, 63, 86, 86, 98, 115, 116, 143, 146, 156, 160, 168, 175, 211, 214, 223, 223, 237, 251, 263, 263, 272, 283, 292, 293, 293, 299, 328, 347, 366, 373, 520, 521], "ζ = 1/2*": [20, 21, 28, 56, 61, 81, 83, 99, 114, 114, 143, 146, 156, 160, 170, 176, 212, 214, 223, 223, 238, 249, 261, 264, 272, 284, 291, 293, 294, 298, 329, 346, 366, 373, 519, 521], "ζ = 1": [30, 30, 42, 60, 62, 76, 79, 100, 112, 113, 143, 145, 156, 160, 172, 177, 211, 215, 222, 223, 240, 245, 260, 264, 270, 285, 291, 293, 294, 298, 329, 345, 367, 373, 519, 521]}, "(0, 0, ζ)": {"ζ = 0": [0, 0, 0, 49, 63, 85, 86, 98, 115, 116, 143, 148, 156, 160, 169, 174, 211, 214, 223, 223, 243, 251, 260, 266, 274, 282, 293, 293, 297, 302, 343, 345, 370, 370, 520, 521], "ζ = 1/4*": [15, 22, 30, 48, 56, 80, 91, 102, 111, 113, 144, 147, 157, 159, 170, 174, 212, 214, 223, 223, 244, 250, 261, 265, 275, 281, 293, 293, 297, 301, 343, 345, 370, 370, 521, 521], "ζ = 1/2": [28, 28, 41, 41, 65, 65, 101, 101, 108, 108, 146, 146, 158, 158, 172, 172, 213, 213, 223, 223, 247, 247, 262, 262, 278, 278, 293, 293, 299, 299, 344, 344, 370, 370, 521, 521]}}, "density_of_states": {"bin_width_cm-1": 40, "percent_of_modes": [2, 7, 13, 10, 10, 12, 19, 12, 9, 2, 0, 0, 5, 1]}, "mean_frequency_cm-1": 226, "mean_frequency_by_element_cm-1": {"Hf": 135, "Ge": 182, "S": 260}, "debye_temperature_of_the_mean_frequency_K": 434, "widest_gap_cm-1": 138, "branch_groups": [{"branches": 34, "range_cm-1": [0, 373], "kinetic_energy_percent": {"S": 65, "Ge": 18, "Hf": 18}}, {"branches": 2, "range_cm-1": [511, 521], "kinetic_energy_percent": {"S": 100}}], "zero_point_energy_meV_per_atom": 42.1, "vibrational_free_energy_meV_per_atom": {"50 K": 42, "100 K": 39, "200 K": 24, "298 K": 0, "600 K": -116, "1000 K": -327}, "vibrational_entropy_J_per_K_mol_atoms": {"50 K": 2.5, "100 K": 8.3, "200 K": 19.5, "298 K": 27.9, "600 K": 44.3, "1000 K": 56.8}, "isochoric_heat_capacity_J_per_K_mol_atoms": {"50 K": 4.9, "100 K": 12.2, "200 K": 19.7, "298 K": 22.2, "600 K": 24.2, "1000 K": 24.7}, "isochoric_specific_heat_at_298_K_J_per_g_K": 0.352, "mean_on_site_force_constant_N_per_m": {"Hf": 251, "Ge": 178, "S": 150}, "rms_displacement_along_one_axis_at_298_K_Å": {"Hf": 0.082, "Ge": 0.093, "S": 0.099}, "rms_displacement_along_one_axis_at_0_K_Å": {"Hf": 0.031, "Ge": 0.042, "S": 0.051}, "rms_displacement_by_axis_at_298_K_Å": {"Hf": {"a": 0.066, "b": 0.097, "c": 0.081}, "Ge": {"a": 0.082, "b": 0.108, "c": 0.085}, "S": {"a": 0.09, "b": 0.106, "c": 0.1}}}, "structure": {"cell": {"a": 3.568, "b": 14.445, "c": 10.061}, "sites": [["Hf", "4a", 0, 0.1504, 0], ["Ge", "4a", 0, 0.2812, 0.2068], ["S", "4a", 0, 0.1166, 0.7383], ["S", "4a", 0, 0.2305, 0.4258], ["S", "4a", 0, 0.4076, 0.668], ["S", "4a", 0, 0.4793, 0.4879]], "relaxed_in": "r²SCAN+rVV10", "starting_structure": "a calculated one from the Open Quantum Materials Database"}, "ground_state": {"method": "r²SCAN+rVV10", "program": "dft", "energy_above_hull_meV_per_atom": 84, "magnetic_order": "none"}, "notes_on_the_results": {"notes": ["For the interpolation, each force constant, apart from the dipoles' part, which is summed by Ewald's method, is shared among its pair's periodic images, with weights that fall as the seventh power of their distance, and the shares are then adjusted to meet Born and Huang's conditions of rotational invariance and zero stress. That leaves the modes at the superlattice's own wavevectors as they were calculated.", "The zone's boundary is listed only where a wave doubles the cell. The softest mode there has 44% of its kinetic energy on Hf, 38% on S and 18% on Ge, and moves the atoms mostly along b. S moves furthest.", "The displacements are rough, since they rest on long waves that slide layers, chains or molecules past one another.", "The dispersion's lines are in the reciprocal axes of the conventional cell, and run from Γ up to the wave that doubles the primitive cell. A point with * is interpolated, which is least sure for the lowest branches, and can make a real mode imaginary, or an imaginary one real. At ζ = 0 the longitudinal modes have their shift for that direction. On a superlattice under 10 Å across, a low mode with * can be off by half or more, as one was in our test of HfVGe.", "The remaining notes are on the crystal's structure and ground state.", "At its size, the gap in r²SCAN+rVV10 is typically 20 to 40% too narrow, by our tests, and can be under half the real one."]}, "run_times": {"this_property": ["r²SCAN+rVV10 single point, 97 runs: from 7 s (12 atoms, 128 k-points) to 35 s (24 atoms, 64 k-points) on 16 vCPUs (AMD EPYC), summing to 34 min.", "r²SCAN DFPT permittivity and Born charges with their ground state (12 atoms, 120 k-points, further k-points of its own for the field's response): 41 s on 16 vCPUs (AMD EPYC).", "phonopy, phonon spectrum and thermal properties from given force constants (12 atoms): 3 s on 4 vCPUs (AMD EPYC).", "phonopy, phonon spectrum and thermal properties from given force constants (12 atoms): 23 s on 1 vCPU (Intel Xeon).", "phonopy, phonon density of states from given force constants (12 atoms): 7 s on 1 vCPU (Intel Xeon).", "phonopy, phonon dispersion from given force constants (12 atoms): 1 s on 1 vCPU (Intel Xeon).", "Together these used 9.4 vCPU-hours."]}}